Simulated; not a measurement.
{"formula": "Sc2InS4", "space_group": "Fd-3m", "property": "phonon spectrum", "method": {"name": "harmonic phonons by finite displacements in r²SCAN", "program": "The DFT code for the forces and phonopy 4.13 for the interpolation, with our own scripts for the force constants and sums", "known_error": "In our tests on crystals that r²SCAN makes metals without moments, the entropy at 298 K was typically 2% from the measured one and at worst 13% too low (13 crystals), the highest optical frequency at Γ, without any longitudinal shift, typically 4% and at worst 14% (14), and the zone's boundary wasn't tested."}, "notes": ["The force constants are from frozen waves at 3 distinct wavevectors, on a superlattice that is at least 15 Å across.", "The electrons are smeared by 0.15 eV, which weakens any anomaly that comes from the Fermi surface.", "The sums over the modes are given whether or not the crystal survives to each temperature, and leave out anharmonicity, thermal expansion and the electrons' part.", "The k-points can move a metal's low modes far: in our tests a denser mesh raised one by half in one metal, and made a large imaginary one real in another.", "An instability that the Fermi surface causes between the calculated wavevectors could be missed, as could a weak one to a uniform strain.", "The Debye temperature is that of a Debye spectrum with the same mean frequency, and can lie far from the usual one, which rests on the sound waves.", "The dispersion's lines are in the reciprocal axes of the conventional cell, and run from Γ up to the wave that doubles the primitive cell. A point with * is interpolated, which is least sure for the lowest branches, and can make a real mode imaginary."], "values": {"has_imaginary_modes": false, "highest_frequency_cm-1": 335, "optical_frequencies_at_gamma_cm-1": [88, 88, 88, 96, 96, 96, 112, 112, 112, 156, 156, 168, 203, 203, 203, 208, 208, 236, 236, 236, 243, 243, 243, 249, 249, 249, 256, 256, 260, 260, 260, 261, 295, 307, 307, 307, 329, 329, 329], "frequencies_at_zone_boundary_cm-1": {"L": [54, 54, 69, 69, 84, 92, 92, 100, 104, 124, 133, 139, 139, 166, 166, 199, 199, 201, 204, 207, 207, 210, 239, 239, 239, 239, 239, 248, 248, 258, 258, 267, 267, 267, 271, 280, 307, 307, 309, 309, 329, 333], "X": [62, 62, 77, 77, 84, 84, 95, 95, 115, 115, 138, 138, 154, 154, 179, 179, 192, 192, 204, 204, 216, 216, 234, 234, 237, 237, 243, 243, 252, 252, 255, 255, 275, 275, 277, 277, 302, 302, 316, 316, 333, 333]}, "dispersion_cm-1": {"(ζ, 0, 0)": {"ζ = 0": [0, 0, 0, 88, 88, 88, 96, 96, 96, 112, 112, 112, 156, 156, 168, 203, 203, 203, 208, 208, 236, 236, 236, 243, 243, 243, 249, 249, 249, 256, 256, 260, 260, 260, 261, 295, 307, 307, 307, 329, 329, 329], "ζ = 1/2*": [38, 38, 63, 66, 90, 90, 94, 94, 97, 121, 128, 128, 151, 159, 173, 200, 200, 203, 203, 206, 221, 229, 229, 229, 245, 245, 246, 250, 252, 252, 256, 257, 269, 269, 270, 272, 304, 304, 323, 323, 323, 332], "ζ = 1": [62, 62, 77, 77, 84, 84, 95, 95, 115, 115, 138, 138, 154, 154, 179, 179, 192, 192, 204, 204, 216, 216, 234, 234, 237, 237, 243, 243, 252, 252, 255, 255, 275, 275, 277, 277, 302, 302, 316, 316, 333, 333]}, "(ζ, ζ, 0)": {"ζ = 0": [0, 0, 0, 88, 88, 88, 96, 96, 96, 112, 112, 112, 156, 156, 168, 203, 203, 203, 208, 208, 236, 236, 236, 243, 243, 243, 249, 249, 249, 256, 256, 260, 260, 260, 261, 295, 307, 307, 307, 329, 329, 329], "ζ = 1/2*": [48, 52, 73, 74, 82, 87, 91, 99, 114, 114, 125, 150, 151, 170, 170, 177, 191, 198, 208, 209, 211, 212, 237, 237, 240, 242, 249, 250, 251, 255, 256, 256, 267, 267, 274, 278, 307, 308, 309, 316, 325, 335], "ζ = 1": [62, 62, 77, 77, 84, 84, 95, 95, 115, 115, 138, 138, 154, 154, 179, 179, 192, 192, 204, 204, 216, 216, 234, 234, 237, 237, 243, 243, 252, 252, 255, 255, 275, 275, 277, 277, 302, 302, 316, 316, 333, 333]}, "(ζ, ζ, ζ)": {"ζ = 0": [0, 0, 0, 88, 88, 88, 96, 96, 96, 112, 112, 112, 156, 156, 168, 203, 203, 203, 208, 208, 236, 236, 236, 243, 243, 243, 249, 249, 249, 256, 256, 260, 260, 260, 261, 295, 307, 307, 307, 329, 329, 329], "ζ = 1/4*": [31, 31, 61, 83, 85, 85, 90, 90, 102, 108, 126, 126, 160, 160, 166, 202, 202, 206, 208, 208, 209, 234, 234, 234, 242, 245, 245, 249, 249, 255, 255, 258, 264, 264, 271, 282, 306, 306, 319, 320, 320, 334], "ζ = 1/2": [54, 54, 69, 69, 84, 92, 92, 100, 104, 124, 133, 139, 139, 166, 166, 199, 199, 201, 204, 207, 207, 210, 239, 239, 239, 239, 239, 248, 248, 258, 258, 267, 267, 267, 271, 280, 307, 307, 309, 309, 329, 333]}}, "density_of_states": {"bin_width_cm-1": 20, "percent_of_modes": [0, 1, 3, 5, 10, 3, 5, 5, 4, 5, 10, 6, 18, 10, 0, 9, 5]}, "mean_frequency_cm-1": 201, "mean_frequency_by_element_cm-1": {"Sc": 193, "In": 115, "S": 228}, "debye_temperature_of_the_mean_frequency_K": 387, "widest_gap_cm-1": 7, "branch_groups": [{"branches": 36, "range_cm-1": [0, 295], "kinetic_energy_percent": {"S": 53, "Sc": 31, "In": 16}}, {"branches": 6, "range_cm-1": [302, 335], "kinetic_energy_percent": {"S": 83, "Sc": 12}}], "zero_point_energy_meV_per_atom": 37.5, "vibrational_free_energy_meV_per_atom": {"50 K": 37, "100 K": 34, "200 K": 18, "298 K": -7, "600 K": -129, "1000 K": -349}, "vibrational_entropy_J_per_K_mol_atoms": {"50 K": 2.7, "100 K": 8.9, "200 K": 20.9, "298 K": 29.6, "600 K": 46.2, "1000 K": 58.8}, "isochoric_heat_capacity_J_per_K_mol_atoms": {"50 K": 5.3, "100 K": 13.3, "200 K": 20.6, "298 K": 22.8, "600 K": 24.4, "1000 K": 24.7}, "isochoric_specific_heat_at_298_K_J_per_g_K": 0.48, "mean_on_site_force_constant_N_per_m": {"Sc": 112, "In": 121, "S": 108}, "rms_displacement_along_one_axis_at_298_K_Å": {"Sc": 0.103, "In": 0.103, "S": 0.102}, "rms_displacement_along_one_axis_at_0_K_Å": {"Sc": 0.05, "In": 0.041, "S": 0.053}}, "structure": {"origin_choice": 2, "cell": {"a": 10.817}, "sites": [["Sc", "16c", 0, 0, 0], ["In", "8b", 0.375, 0.375, 0.375], ["S", "32e", 0.2396, 0.2396, 0.2396]], "relaxed_in": "r²SCAN", "starting_structure": "a calculated one from the Alexandria database"}, "ground_state": {"method": "r²SCAN", "program": "dft", "energy_above_hull_meV_per_atom": 59, "magnetic_order": "none"}, "notes_on_the_results": {"notes": ["The zone's boundary is listed only where a wave doubles the cell. The softest mode there has 37% of its kinetic energy on In, 36% on S and 28% on Sc, and moves the atoms mostly across the wavevector. Sc moves furthest."]}, "run_times": {"this_property": ["r²SCAN single point (14 atoms, 8×8×8 k-mesh): 21 s on 4 vCPUs (Intel Xeon).", "r²SCAN single point, 14 runs: from 49 s (14 atoms, 8×8×8 k-mesh) to 4.4 min (28 atoms, 256 k-points) on 16 vCPUs (Intel Xeon), summing to 32 min.", "phonopy, phonon spectrum and thermal properties from given force constants (14 atoms): 2 s on 4 vCPUs (Intel Xeon).", "phonopy, phonon density of states from given force constants (14 atoms): 2 s on 4 vCPUs (Intel Xeon).", "phonopy, phonon dispersion from given force constants (14 atoms): 3 s on 4 vCPUs (Intel Xeon).", "Together these used 8.5 vCPU-hours."]}}